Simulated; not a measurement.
{"formula": "As2SeS2", "space_group": "P2_1/c", "property": "Seebeck coefficient against doping and temperature", "of": {"carriers": "holes"}, "method": {"name": "Boltzmann equation at a constant relaxation time, on HSE06's bands with spin–orbit coupling, as our own script fitted them to its levels and r²SCAN's", "program": "The DFT code and BoltzTraP2 26.3.1", "known_error": "In our only tests with gaps over 1 eV in r²SCAN, on three oxides and TiCoSb, whose gaps reach 2.2 eV, it fell short of all 14 measured coefficients, typically by a third. Our checks add no k-points between the lines that a note describes, so a value can occasionally be off by several times what they show, above all where many bands cross near an edge, as in a supercell."}, "notes": ["Each mass is that of one parabolic band with as many holes and the same conductivity or Seebeck coefficient.", "The values without an axis are for grains of all orientations side by side. In so low a symmetry the axes are the conductivity's principal ones, which are found anew at each doping and temperature.", "While one sign of carrier conducts, the coefficient depends on how the relaxation time changes with energy, and not on its length. The second set of values has scattering in proportion to the density of states, which in doped crystals missed measurements by more, nearly always falling short, and sometimes had the wrong sign.", "The highest power factor is sought among the dopings of 10¹⁷ to 10²¹ per cm³ that give the coefficient the carriers' own sign, and leave the Fermi level within 0.5 eV of the gap.", "Doping only moves the Fermi level in the static crystal's bands, which is crude at 10²¹ per cm³. Phonon drag and polarons are left out, and whether the crystal can be so doped or so heated isn't calculated.", "The remaining notes are on the crystal's structure and ground state.", "The gap in r²SCAN+rVV10 is typically 20 to 30% too narrow, by our tests."], "caution": "The crystal's structure or ground state is in some doubt; see the notes after the results.", "structure": {"cell": {"a": 4.483, "b": 9.458, "c": 11.921, "beta": 107.48}, "sites": [["As", "4e", 0.053, 0.1288, 0.2785], ["As", "4e", 0.2881, 0.673, 0.9833], ["Se", "4e", 0.1802, 0.0825, 0.6633], ["S", "4e", 0.0602, 0.7044, 0.5987], ["S", "4e", 0.3688, 0.6313, 0.3831]], "relaxed_in": "r²SCAN+rVV10", "starting_structure": "a calculated one from the Alexandria database"}, "values": {"net_doping_per_cm3": [1e+18, 1e+19, 1e+20, 1e+21], "seebeck_coefficient_microvolt_per_K": {"300 K": [567, 370, 184, 58], "600 K": [667, 469, 275, 112], "900 K": [725, 527, 331, 152]}, "seebeck_coefficient_with_scattering_by_density_of_states_microvolt_per_K": {"300 K": [502, 306, 124, 11], "600 K": [596, 398, 204, 48], "900 K": [655, 456, 261, 87]}, "seebeck_coefficient_by_axis_microvolt_per_K": {"best conducting": {"300 K": [563, 366, 181, 55], "600 K": [663, 465, 272, 106], "900 K": [721, 523, 327, 147]}, "second": {"300 K": [573, 376, 190, 74], "600 K": [680, 482, 289, 124], "900 K": [734, 536, 340, 154]}, "third": {"300 K": [570, 372, 182, 42], "600 K": [658, 460, 266, 109], "900 K": [723, 525, 329, 158]}}, "conductivity_over_relaxation_time_1e18_per_ohm_m_s": {"300 K": [0.033, 0.33, 3.1, 20], "600 K": [0.025, 0.25, 2.4, 18], "900 K": [0.019, 0.19, 1.9, 15]}, "conductivity_over_relaxation_time_by_axis_1e18_per_ohm_m_s": {"best conducting": {"300 K": [0.049, 0.49, 4.6, 30], "600 K": [0.036, 0.36, 3.4, 25], "900 K": [0.027, 0.27, 2.6, 21]}, "second": {"300 K": [0.026, 0.26, 2.5, 19], "600 K": [0.021, 0.21, 2.0, 17], "900 K": [0.017, 0.17, 1.7, 14]}, "third": {"300 K": [0.024, 0.24, 2.3, 13], "600 K": [0.018, 0.18, 1.7, 12], "900 K": [0.013, 0.13, 1.3, 10]}}, "undoped_seebeck_coefficient_microvolt_per_K": {"900 K": -388}, "undoped_seebeck_coefficient_with_scattering_by_density_of_states_microvolt_per_K": {"900 K": -899}, "undoped_seebeck_coefficient_by_axis_microvolt_per_K": {"best conducting": {"900 K": -671}, "second": {"900 K": -92}, "third": {"900 K": -6}}, "undoped_conductivity_over_relaxation_time_1e18_per_ohm_m_s": {"900 K": 0.00011}, "undoped_conductivity_over_relaxation_time_by_axis_1e18_per_ohm_m_s": {"best conducting": {"900 K": 0.00018}, "second": {"900 K": 9e-05}, "third": {"900 K": 6.7e-05}}, "undoped_carriers_of_each_sign_per_cm3": {"900 K": 1800000000000000.0}, "fermi_level_below_the_valence_band_top_eV": {"300 K": [-0.1, -0.04, 0.03, 0.16], "600 K": [-0.27, -0.15, -0.03, 0.13], "900 K": [-0.47, -0.3, -0.11, 0.1]}, "conductivity_mass_in_electron_masses": {"300 K": [0.86, 0.86, 0.9, 1.4], "600 K": [1.1, 1.1, 1.2, 1.6], "900 K": [1.5, 1.5, 1.5, 1.8]}, "seebeck_mass_in_electron_masses": {"300 K": [1.8, 1.8, 1.8, 2.0], "600 K": [1.9, 1.9, 1.9, 2.1], "900 K": [2.0, 2.0, 2.0, 2.1]}, "highest_power_factor_over_relaxation_time_1e10_W_per_m_K2_s": {"300 K": 11, "600 K": 25, "900 K": 36}, "doping_at_that_power_factor_per_cm3": {"300 K": 2e+20, "600 K": 5e+20, "900 K": 8e+20}, "seebeck_coefficient_at_that_power_factor_microvolt_per_K": {"300 K": 151, "600 K": 157, "900 K": 170}, "gap_of_these_bands_eV": 1.8}, "ground_state": {"method": "r²SCAN+rVV10", "program": "dft", "energy_above_hull_meV_per_atom": 20, "magnetic_order": "none"}, "notes_on_the_results": {"notes": ["The bands are r²SCAN's, corrected by a fit to HSE06's own levels at 36 k-points. Near the edges the fit misses a point that is left out of it by about 3 meV, on average.", "The bands have a gap of 1.80 eV, against a gap of 1.26 eV in r²SCAN with spin–orbit coupling.", "Within 0.3 eV of their top, the valence bands have maxima at the zone-boundary point k = (0.5, 0, 0) (one valley) and at a point near k = (0.21, 0, −0.46) (2 valleys, 0.01 eV lower). Here k is in the reciprocal axes of the conventional cell. Valleys with a barrier of under 15 meV between them count as one. Where two bands cross, the interpolation can make the crossing look like a valley.", "The sums count the calculated bands' states within 1.2 eV of the band edges, with BoltzTraP2's limit on the Fermi function's argument (fd._FD_XMAX) set to 60. For the second set, our script finds the mean squared velocity at each energy in bins of 0.005 meV, on up to eight randomly shifted k-meshes.", "BoltzTraP2 interpolated the bands from 1,516 k-points that symmetry leaves distinct, and misses further points near the edges by about 1 meV. The crystal's lattice planes lie up to 11.4 Å apart, so each k-point near a band edge was put on a line of 16 across the zone, at right angles to those planes. As a check, the sums were repeated with lines of half as many, and with a Fourier series that is smoother from one line to the next, each time with other random shifts. That changes the given tables of Seebeck coefficients and conductivities by 3% or less, with a coefficient's size taken as at least 86 μV/K and at most 500.", "The undoped values hang on the gap, and the coefficient above all on the assumption that electrons and holes have the same relaxation time. At 900 K they hold only for a perfect crystal, since a real one's defects can outnumber so few carriers. At 300 and 600 K so few carriers cross the gap that they aren't given.", "The remaining notes are on the crystal's structure and ground state.", "The crystal lies 20 meV per atom above another structure of this formula, one from our own calculations in space group P2_1/c too but with its atoms arranged differently."]}, "run_times": {"this_property": ["r²SCAN single point, 2 runs (20 atoms): 12 s (20 k-points) and 32 s (84 k-points) on 4 vCPUs (Intel Xeon 6975P-C).", "r²SCAN single point with band energies, 2 runs (20 atoms, 20 k-points): 24 s (bands at 19 k-points) and 32 s (bands at 63 k-points) on 4 vCPUs.", "r²SCAN+SOC single point with band energies, 9 runs (20 atoms, 20 k-points): from 10 s (bands at 4 k-points) to 58 s (bands at 58 k-points) on 16 vCPUs (AMD EPYC), summing to 6.1 min.", "Gaussian-process model of a hybrid's correction to the bands, 3 runs: 2 s each on 4 vCPUs (AMD EPYC), summing to 6 s.", "HSE06+SOC single point with band energies, 4 runs (20 atoms, 8 k-points, light settings): from 98 s (bands at 6 k-points) to 2.3 min (bands at 9 k-points) on 32 vCPUs (AMD EPYC), summing to 8.1 min.", "r²SCAN+SOC single point with band energies, 19 runs (20 atoms, 20 k-points): from 61 s to 11 min (both of those: bands at 65 k-points) on 16 vCPUs (Intel Xeon), summing to 48 min.", "BoltzTraP2, band interpolation and Boltzmann transport, 3 runs (20 atoms, 16 bands): from 12 s (764 irreducible k-points) to 31 s (1,516 irreducible k-points) on 4 vCPUs (AMD EPYC), summing to 62 s.", "BoltzTraP2, band interpolation and search for valleys (20 atoms, 16 bands, 280 irreducible k-points): 3 s on 4 vCPUs (AMD EPYC).", "Together these used 19 vCPU-hours."]}}